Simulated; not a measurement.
{"formula": "Mg2NiO3", "space_group": "P-3m1", "property": "band gap", "method": {"name": "HSE06, without phonons or spin–orbit coupling", "program": "dft", "known_error": "In our tests on 44 magnetic insulators of 3d metals, HSE06 missed the measured gap, mostly an edge of absorption, by 0.7 eV on average, and was usually too wide."}, "notes": ["The least direct gap is taken within one spin.", "HSE06's band edges were sought on its k-mesh, at points where the ground state's bands lie at or near their edges, and where its own levels pointed to a narrower gap. So a place that symmetry doesn't fix is usually taken from those bands, and is only rough.", "Excitations within a partly filled d shell can absorb light far below this gap.", "Coordinates of k are in the reciprocal axes of the conventional cell.", "The remaining notes are on the crystal's structure and ground state.", "r²SCAN+U can choose the wrong magnetic order, or give one to a crystal that really has none."], "caution": "The crystal's structure or ground state is in some doubt; see the notes after the results.", "values": {"band_gap_eV": 5.07, "gap_type": "between opposite spins", "valence_top_at": "A", "conduction_bottom_at": "near k = (0.18, 0, 0.4)", "least_direct_gap_eV": 5.34, "least_direct_gap_at": "Γ", "sizes_of_the_largest_moments_within_atomic_spheres_μB": {"Ni": 1.71, "O": 0.13}}, "structure": {"cell": {"a": 2.975, "c": 7.231}, "sites": [["Mg", "2d", "1/3", "2/3", 0.3321], ["Ni", "1a", 0, 0, 0], ["O", "1b", 0, 0, 0.5], ["O", "2d", "1/3", "2/3", 0.8319]], "relaxed_in": "r²SCAN+U (U = 2.4 eV on Ni)", "starting_structure": "a calculated one from the Open Quantum Materials Database"}, "ground_state": {"method": "r²SCAN+U", "program": "dft", "energy_above_hull_meV_per_atom": 12, "band_gap_eV": 3.87, "magnetic_order": "ferromagnetic", "kind_of_order_is_decided_in_this_method": false}, "notes_on_the_results": {"notes": ["The valence top is in the majority spin, and the conduction bottom in the other.", "The remaining notes are on the crystal's structure and ground state.", "Another structure of this formula, one from OQMD in space group Immm, lies 9 meV per atom below the crystal.", "The magnetic order is undecided, since the lowest states are too close to rank with confidence.", "The gap depends on the order: in r²SCAN+U and on the same k-points, another state, with opposed spins and no net moment, has a gap that is 0.08 eV wider."]}, "run_times": {"this_property": ["HSE06 single point with band energies (6 atoms, 147 k-points, bands at 7 k-points, spin-polarised): 18 s on 16 vCPUs (AMD EPYC)."]}}